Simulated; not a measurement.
{"formula": "Ca3Pd7Ga2", "space_group": "R-3m", "property": "plasma frequency and Fermi velocity", "method": {"name": "r²SCAN", "program": "The DFT code and BoltzTraP2 26.3.1", "known_error": "In our tests on 28 metals, its plasma frequencies missed the measured ones by 13% in the median and were mostly too high, most of all in the magnets Fe and FeSn, at 1.7 and 2.6 times the measured."}, "notes": ["BoltzTraP2 interpolated the bands from 5975 irreducible k-points. The sums over the Fermi surface are at 300 K, without spin–orbit coupling. The plasma frequency is Drude's, unscreened. All electrons are taken to have one mean free path λ, which isn't calculated. Correlations that make electrons heavier are left out."], "values": {"plasma_frequency_eV": 3.36, "rms_fermi_velocity_1e5_m_per_s": 4.87, "resistivity_times_mean_free_path_1e-16_ohm_m2": 22.8, "lowest_plasma_frequency_eV": 2.82, "highest_plasma_frequency_eV": 4.24, "resistivity_times_mean_free_path_along_best_axis_1e-16_ohm_m2": 15.3, "resistivity_times_mean_free_path_along_worst_axis_1e-16_ohm_m2": 30.2}, "structure": {"cell": {"a": 5.551, "c": 24.83}, "sites": [["Ca", "3a", 0, 0, 0], ["Ca", "6c", 0, 0, 0.1407], ["Pd", "3b", 0, 0, 0.5], ["Pd", "18h", 0.1663, 0.8337, 0.2555], ["Ga", "6c", 0, 0, 0.3332]], "relaxed_in": "r²SCAN", "starting_structure": "a calculated one from the Alexandria database"}, "ground_state": {"method": "r²SCAN", "program": "dft", "energy_above_hull_meV_per_atom": 6, "magnetic_order": "none"}, "notes_on_the_results": {"notes": ["The plasma frequency is 2.82 eV in the ab plane and 4.24 along c, with a root mean square of 3.36. On their own k-mesh, these sums have 0.34 states per eV and atom at the Fermi level.", "The resistivity times λ is 30.2 × 10⁻¹⁶ Ω m² in the ab plane and 15.3 along c, with a harmonic mean of 22.8."]}, "run_times": {"this_property": ["r²SCAN single point with band energies (12 atoms, 196 k-points, bands at 48 k-points): 22 s on 4 vCPUs (AMD EPYC).", "r²SCAN single point with band energies, 17 runs (12 atoms, 196 k-points): from 16 s (bands at 132 k-points) to 39 s (bands at 996 k-points) on 16 vCPUs (AMD EPYC), summing to 8.1 min.", "BoltzTraP2, band interpolation and Boltzmann transport, 5 runs (12 atoms, 6 bands): from 3 s (48 irreducible k-points) to 24 s (2,128 irreducible k-points) on 4 vCPUs, summing to 42 s.", "BoltzTraP2, band interpolation and Boltzmann transport (12 atoms, 6 bands, 5,975 irreducible k-points): 2.3 min on 32 vCPUs (Intel Xeon).", "Together these used 3.5 vCPU-hours."]}}